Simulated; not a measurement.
{"material": "Si/Si₀.₃₄₃₇₅Ge₀.₆₅₆₂₅ on Ge(001)", "family": "junctions of silicon, germanium and tin", "design": {"substrate": "Ge", "face": "001", "first": "Si", "second": "Si0.34375Ge0.65625"}, "junction": "Si/Si₀.₃₄₃₇₅Ge₀.₆₅₆₂₅ on Ge(001)", "substrate": "Ge", "face": "001", "method": "VASP. Each layer is strained to the substrate's lattice and relaxed in r²SCAN+rVV10. Its band edges are HSE06's, plus the shift that spin–orbit coupling gives the valence edge in r²SCAN. A superlattice of the two, relaxed in r²SCAN, lines them up. An alloy's conduction edge is the centre of its lowest unfolded valley. Its valence edge comes from the centre of its cell's three top levels, split again by the standard three-band formula, with its parents' calculated splitting under this strain and the cell's own strength of spin–orbit coupling.", "check_against_measurements": {"summary": "Against 19 measured junctions on (001), the barrier for holes missed by 0.10 eV on average, which passed narrowly. Most were measured by only one laboratory each, 17 have pure silicon as one side, and only three differ in tin, by up to 10%. The four barriers for electrons all join silicon to alloys with at most 35% germanium, so those in germanium-rich or tin alloys are unchecked, as are junctions of germanium with its tin alloys, the (110) face and the gaps.", "properties": {"barrier for holes": {"bar": "met", "least_change_taken_as_resolved": "0.2 eV"}, "barrier for electrons": {"bar": "missed, with only four measured junctions against the six needed, though those were 0.05 eV off on average", "least_change_taken_as_resolved": "0.2 eV"}}}, "limits": "The atoms are at rest and the interfaces abrupt. Each layer is taken as coherent and uniform, whether or not it could be grown so. This method's gaps are mostly too small, by up to about 0.3 eV in cubic III–V compounds, 0.5 in cubic II–VI ones and 0.9 in ZnO, so it can close a narrow gap that is really open. Against the centre of the top levels in cells of 256 atoms, in r²SCAN without spin–orbit coupling, an alloy's valence edge was mostly within 0.04 eV, but up to 0.12 too low in alloys of very unlike anions, whose highest, partly localised level lay up to 0.18 above it. The small cell also mixes the valleys, so the conduction edge can lie 0.3 eV above the cell's lowest level, and is then uncertain by about 0.1.", "definition": "A barrier is the step in energy that a carrier meets in passing from the first layer into the second, as the mean of the superlattice's two interfaces. For electrons it is the second layer's conduction edge less the first's, and for holes the first layer's valence edge less the second's.", "barriers_eV": {"HSE06": {"electrons": 0.589, "holes": -0.287}, "HSE06 with spin–orbit coupling": {"electrons": 0.589, "holes": -0.321}}, "alignment_as_calculated": "of type II, with electrons in the first layer and holes in the second, whose edges lie 0.15 eV apart (within the method's error of touching)", "first_layer": {"material": "Si", "cell": "four atoms", "unstrained_a_by_Vegards_law_A": 5.432, "mean_strain_in_plane_percent": 4.01, "strain_along_growth_axis_percent": -3.08, "mean_tensile_stress_in_plane_GPa": 6.6, "mean_bond_lengths_A": {"Si–Si": 2.392}, "band_gap_eV": {"HSE06": 0.469, "HSE06 with spin–orbit coupling": 0.469}, "HSE06_valleys_above_conduction_edge_eV": {"Δ": [0.65, 0.65, -0.0], "X": [0.78, 0.78, 0.22], "L": [1.11, 1.11, 1.11, 1.11], "Γ": [2.34]}, "r2SCAN_splitting_of_top_two_valence_bands_eV": 0.465, "structure_before_relaxing": {"cell_A": [[3.995, 0.0, 0.0], [0.0, 3.995, 0.0], [0.0, 0.0, 5.235]], "symbols": ["Si", "Si", "Si", "Si"], "positions_A": [[0.0, 0.0, 0.654], [1.998, 0.0, 1.963], [1.998, 1.998, 3.272], [0.0, 1.998, 4.58]]}, "structure_after_relaxing": {"cell_A": [[3.995, 0.0, 0.0], [0.0, 3.995, 0.0], [0.0, 0.0, 5.265]], "symbols": ["Si", "Si", "Si", "Si"], "positions_A": [[-0.0, 0.0, 0.658], [1.998, -0.0, 1.974], [1.998, 1.998, 3.29], [0.0, 1.998, 4.607]]}}, "second_layer": {"material": "Si0.34375Ge0.65625", "cell": "one special quasirandom structure of 32 atoms", "unstrained_a_by_Vegards_law_A": 5.575, "mean_strain_in_plane_percent": 1.35, "strain_along_growth_axis_percent": -1.18, "mean_tensile_stress_in_plane_GPa": 2.2, "mean_bond_lengths_A": {"Ge–Ge": 2.452, "Si–Ge": 2.415, "Si–Si": 2.376}, "band_gap_eV": {"HSE06": 0.772, "HSE06 with spin–orbit coupling": 0.737}, "HSE06_valleys_above_conduction_edge_eV": {"Δ": [0.27, 0.26, 0.0], "X": [0.38, 0.38, 0.14], "L": [0.29, 0.27, 0.27, 0.29], "Γ": [0.93]}, "splitting_of_top_two_valence_bands_from_its_parents_under_this_strain_eV": 0.14, "small_cells_own_highest_level_above_the_valence_edge_eV": -0.0, "structure_before_relaxing": {"cell_A": [[7.99, 0.0, 0.0], [0.0, 7.99, 0.0], [0.0, 0.0, 11.011]], "symbols": ["Ge", "Ge", "Ge", "Si", "Si", "Ge", "Ge", "Ge", "Ge", "Ge", "Si", "Ge", "Si", "Si", "Si", "Ge", "Ge", "Ge", "Ge", "Ge", "Si", "Si", "Ge", "Ge", "Ge", "Si", "Si", "Ge", "Ge", "Ge", "Si", "Ge"], "positions_A": [[0.0, 0.0, 0.688], [1.998, 0.0, 2.065], [1.998, 1.998, 3.441], [0.0, 1.998, 4.817], [0.0, 0.0, 6.194], [1.998, 0.0, 7.57], [1.998, 1.998, 8.946], [0.0, 1.998, 10.323], [0.0, 3.995, 0.688], [1.998, 3.995, 2.065], [1.998, 5.993, 3.441], [0.0, 5.993, 4.817], [0.0, 3.995, 6.194], [1.998, 3.995, 7.57], [1.998, 5.993, 8.946], [0.0, 5.993, 10.323], [3.995, 0.0, 0.688], [5.993, 0.0, 2.065], [5.993, 1.998, 3.441], [3.995, 1.998, 4.817], [3.995, 0.0, 6.194], [5.993, 0.0, 7.57], [5.993, 1.998, 8.946], [3.995, 1.998, 10.323], [3.995, 3.995, 0.688], [5.993, 3.995, 2.065], [5.993, 5.993, 3.441], [3.995, 5.993, 4.817], [3.995, 3.995, 6.194], [5.993, 3.995, 7.57], [5.993, 5.993, 8.946], [3.995, 5.993, 10.323]]}, "structure_after_relaxing": {"cell_A": [[7.99, 0.0, 0.0], [0.0, 7.99, 0.0], [0.0, 0.0, 11.018]], "symbols": ["Ge", "Ge", "Ge", "Si", "Si", "Ge", "Ge", "Ge", "Ge", "Ge", "Si", "Ge", "Si", "Si", "Si", "Ge", "Ge", "Ge", "Ge", "Ge", "Si", "Si", "Ge", "Ge", "Ge", "Si", "Si", "Ge", "Ge", "Ge", "Si", "Ge"], "positions_A": [[0.004, -0.017, 0.681], [1.989, -0.03, 2.094], [1.968, 1.989, 3.489], [-0.003, 2.0, 4.881], [-0.028, 0.01, 6.192], [1.994, -0.026, 7.542], [1.993, 2.025, 8.922], [-0.005, 1.999, 10.332], [-0.031, 4.015, 0.706], [1.994, 4.023, 2.1], [1.993, 5.999, 3.468], [-0.003, 5.989, 4.826], [0.025, 3.984, 6.198], [1.967, 4.021, 7.563], [1.989, 5.968, 8.911], [-0.005, 5.992, 10.27], [3.991, -0.014, 0.687], [6.001, -0.028, 2.093], [6.024, 2.025, 3.468], [4.0, 1.974, 4.861], [4.024, -0.016, 6.212], [5.997, -0.027, 7.54], [5.996, 1.967, 8.914], [3.999, 2.003, 10.327], [4.026, 4.01, 0.712], [5.997, 4.023, 2.1], [5.998, 5.968, 3.447], [4.0, 6.016, 4.803], [3.968, 4.011, 6.219], [6.023, 4.021, 7.562], [6.0, 6.02, 8.905], [3.999, 5.988, 10.265]]}}, "superlattice_before_relaxing": {"cell_A": [[7.99, 0.0, 0.0], [0.0, 7.99, 0.0], [0.0, 0.0, 32.321]], "symbols": ["Si", "Si", "Si", "Si", "Si", "Si", "Si", "Si", "Si", "Si", "Si", "Si", "Si", "Si", "Si", "Si", "Si", "Si", "Si", "Si", "Si", "Si", "Si", "Si", "Si", "Si", "Si", "Si", "Si", "Si", "Si", "Si", "Si", "Si", "Si", "Si", "Si", "Si", "Si", "Si", "Si", "Si", "Si", "Si", "Si", "Si", "Si", "Si", "Ge", "Ge", "Ge", "Si", "Si", "Ge", "Ge", "Ge", "Ge", "Ge", "Si", "Ge", "Si", "Si", "Si", "Ge", "Ge", "Ge", "Ge", "Ge", "Si", "Si", "Ge", "Ge", "Ge", "Si", "Si", "Ge", "Ge", "Ge", "Si", "Ge", "Ge", "Ge", "Ge", "Si", "Ge", "Ge", "Si", "Ge", "Ge", "Ge", "Ge", "Ge", "Ge", "Si", "Si", "Ge"], "positions_A": [[7.99, 7.99, 0.658], [1.998, 7.99, 1.974], [1.998, 1.998, 3.29], [7.99, 1.998, 4.607], [7.99, 7.99, 5.923], [1.998, 7.99, 7.239], [1.998, 1.998, 8.555], [7.99, 1.998, 9.871], [7.99, 7.99, 11.187], [1.998, 7.99, 12.504], [1.998, 1.998, 13.82], [7.99, 1.998, 15.136], [7.99, 3.995, 0.658], [1.998, 3.995, 1.974], [1.998, 5.993, 3.29], [7.99, 5.993, 4.607], [7.99, 3.995, 5.923], [1.998, 3.995, 7.239], [1.998, 5.993, 8.555], [7.99, 5.993, 9.871], [7.99, 3.995, 11.187], [1.998, 3.995, 12.504], [1.998, 5.993, 13.82], [7.99, 5.993, 15.136], [3.995, 7.99, 0.658], [5.993, 7.99, 1.974], [5.993, 1.998, 3.29], [3.995, 1.998, 4.607], [3.995, 7.99, 5.923], [5.993, 7.99, 7.239], [5.993, 1.998, 8.555], [3.995, 1.998, 9.871], [3.995, 7.99, 11.187], [5.993, 7.99, 12.504], [5.993, 1.998, 13.82], [3.995, 1.998, 15.136], [3.995, 3.995, 0.658], [5.993, 3.995, 1.974], [5.993, 5.993, 3.29], [3.995, 5.993, 4.607], [3.995, 3.995, 5.923], [5.993, 3.995, 7.239], [5.993, 5.993, 8.555], [3.995, 5.993, 9.871], [3.995, 3.995, 11.187], [5.993, 3.995, 12.504], [5.993, 5.993, 13.82], [3.995, 5.993, 15.136], [0.004, 7.973, 16.475], [1.989, 7.961, 17.888], [1.968, 1.989, 19.283], [7.987, 2.0, 20.675], [7.962, 0.01, 21.986], [1.994, 7.964, 23.336], [1.993, 2.025, 24.716], [7.985, 1.999, 26.126], [7.959, 4.015, 16.5], [1.994, 4.023, 17.894], [1.993, 5.999, 19.262], [7.987, 5.989, 20.62], [0.025, 3.984, 21.992], [1.967, 4.021, 23.357], [1.989, 5.968, 24.705], [7.986, 5.992, 26.064], [3.991, 7.977, 16.481], [6.001, 7.962, 17.887], [6.024, 2.025, 19.262], [4.0, 1.974, 20.655], [4.024, 7.974, 22.006], [5.997, 7.963, 23.334], [5.996, 1.967, 24.708], [3.999, 2.003, 26.121], [4.026, 4.01, 16.506], [5.997, 4.023, 17.894], [5.998, 5.968, 19.241], [4.0, 6.016, 20.597], [3.968, 4.011, 22.013], [6.023, 4.021, 23.356], [6.0, 6.02, 24.699], [3.999, 5.988, 26.059], [0.004, 7.973, 27.493], [1.989, 7.961, 28.906], [1.968, 1.989, 30.301], [7.987, 2.0, 31.693], [7.959, 4.015, 27.518], [1.994, 4.023, 28.912], [1.993, 5.999, 30.28], [7.987, 5.989, 31.638], [3.991, 7.977, 27.499], [6.001, 7.962, 28.905], [6.024, 2.025, 30.28], [4.0, 1.974, 31.673], [4.026, 4.01, 27.524], [5.997, 4.023, 28.912], [5.998, 5.968, 30.259], [4.0, 6.016, 31.615]]}, "superlattice_after_relaxing": {"cell_A": [[7.99, 0.0, 0.0], [0.0, 7.99, 0.0], [0.0, 0.0, 32.321]], "symbols": ["Si", "Si", "Si", "Si", "Si", "Si", "Si", "Si", "Si", "Si", "Si", "Si", "Si", "Si", "Si", "Si", "Si", "Si", "Si", "Si", "Si", "Si", "Si", "Si", "Si", "Si", "Si", "Si", "Si", "Si", "Si", "Si", "Si", "Si", "Si", "Si", "Si", "Si", "Si", "Si", "Si", "Si", "Si", "Si", "Si", "Si", "Si", "Si", "Ge", "Ge", "Ge", "Si", "Si", "Ge", "Ge", "Ge", "Ge", "Ge", "Si", "Ge", "Si", "Si", "Si", "Ge", "Ge", "Ge", "Ge", "Ge", "Si", "Si", "Ge", "Ge", "Ge", "Si", "Si", "Ge", "Ge", "Ge", "Si", "Ge", "Ge", "Ge", "Ge", "Si", "Ge", "Ge", "Si", "Ge", "Ge", "Ge", "Ge", "Ge", "Ge", "Si", "Si", "Ge"], "positions_A": [[7.984, 8.009, 0.664], [1.993, 7.99, 1.981], [1.998, 1.995, 3.302], [7.991, 1.996, 4.619], [7.991, 7.991, 5.934], [1.998, 7.99, 7.245], [1.998, 1.997, 8.557], [7.992, 1.997, 9.871], [7.993, 7.992, 11.19], [1.999, 7.992, 12.51], [2.0, 2.005, 13.823], [7.986, 2.007, 15.123], [7.989, 3.975, 0.675], [1.993, 3.995, 1.993], [1.992, 5.995, 3.302], [7.991, 5.993, 4.623], [7.991, 3.994, 5.933], [1.998, 3.995, 7.245], [1.998, 5.993, 8.559], [7.992, 5.994, 9.874], [7.991, 3.994, 11.185], [2.0, 3.994, 12.496], [2.002, 5.986, 13.815], [7.986, 5.985, 15.106], [4.001, 7.983, 0.687], [5.997, 7.989, 1.991], [5.993, 1.996, 3.306], [3.995, 1.996, 4.618], [3.995, 7.989, 5.931], [5.993, 7.99, 7.245], [5.993, 1.997, 8.558], [3.994, 1.996, 9.87], [3.993, 7.992, 11.187], [5.992, 7.992, 12.498], [5.992, 2.0, 13.812], [4.001, 2.004, 15.13], [3.996, 4.001, 0.699], [5.997, 3.995, 1.995], [5.999, 5.993, 3.306], [3.995, 5.994, 4.612], [3.995, 3.996, 5.929], [5.993, 3.995, 7.245], [5.993, 5.994, 8.56], [3.994, 5.994, 9.873], [3.995, 3.994, 11.181], [5.991, 3.994, 12.493], [5.989, 5.991, 13.804], [4.001, 5.988, 15.124], [-0.003, 7.984, 16.451], [1.985, 7.968, 17.875], [1.965, 1.985, 19.287], [7.986, 2.0, 20.678], [7.961, 0.008, 21.981], [1.993, 7.963, 23.329], [1.992, 2.025, 24.71], [7.985, 1.996, 26.124], [7.964, 4.004, 16.491], [1.992, 4.015, 17.9], [1.992, 6.003, 19.249], [7.987, 5.989, 20.612], [0.025, 3.986, 21.987], [1.966, 4.023, 23.352], [1.988, 5.968, 24.699], [7.986, 5.995, 26.059], [3.999, 7.99, 16.477], [6.006, 7.97, 17.887], [6.027, 2.027, 19.265], [4.001, 1.973, 20.653], [4.024, 7.973, 22.0], [5.997, 7.962, 23.328], [5.996, 1.965, 24.702], [3.999, 2.003, 26.115], [4.022, 3.997, 16.504], [5.999, 4.016, 17.889], [6.0, 5.966, 19.229], [4.0, 6.018, 20.585], [3.967, 4.014, 22.007], [6.024, 4.023, 23.352], [6.001, 6.022, 24.693], [3.998, 5.989, 26.05], [0.006, 7.97, 27.499], [1.996, 7.958, 28.915], [1.972, 2.002, 30.293], [7.985, 2.002, 31.669], [7.956, 4.017, 27.51], [1.994, 4.027, 28.898], [1.998, 5.987, 30.284], [7.985, 5.986, 31.632], [3.988, 7.974, 27.493], [5.994, 7.959, 28.902], [6.018, 2.025, 30.269], [4.001, 2.003, 31.674], [4.028, 4.012, 27.515], [5.996, 4.026, 28.907], [5.992, 5.967, 30.26], [4.0, 5.986, 31.636]]}, "run_times": ["r²SCAN+rVV10 relaxation of a strained layer in VASP, 2 runs (4 to 32 atoms): 81 to 1,752 s each on 16 vCPUs (AMD EPYC).", "r²SCAN and HSE06 levels of a strained layer in VASP, 2 runs (4 to 32 atoms): 28 to 2,561 s each on 16 vCPUs (AMD EPYC, Intel Xeon).", "r²SCAN levels of a strained layer, without and with spin–orbit coupling, in VASP, 2 runs (4 to 32 atoms): 25 to 534 s each on 16 vCPUs (AMD EPYC).", "r²SCAN relaxation of the superlattice in VASP (96 atoms): 557 s on 60 vCPUs (AMD EPYC)."]}